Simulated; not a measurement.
{"formula": "Pd7InSb2P2", "space_group": "I4/mmm", "property": "orbital make-up of the electronic states", "method": {"name": "r²SCAN, with Löwdin's projections of the states", "program": "our DFT code", "known_error": "In our tests on 61 crystals, our DFT code and VASP agreed within 0.05 eV on a centre and 1 point on a share nine times in ten, but another choice of orbitals often changes a share by 10 to 60% of itself, and typically moves a centre by 0.1 eV, or by 0.3 for an early metal's d and 0.7 for a metal's p."}, "notes": ["Our DFT code projects the states on free atoms' orbitals, made orthogonal by Löwdin's method, and our own script averages over energy, so counts and shares are approximate.", "A shell's centre is the mean energy of the middle 80% of its filled states, over all its element's atoms, and its marks are the means around their 10% and 90% points. Its count includes its share of the bonds, so a formally empty shell has one too.", "Energies are from the Fermi level, and states are counted down to −12 eV, or −17 for In 5s, In 5p, Sb 5s, Sb 5p and P 3p. A shell may have gaps between its marks, so its centre is a mean and needn't be a level. Weight in a distant band can pull a mark far out, and the centre too.", "Densities of states are of both spins, and are converged to about 5%, except beside narrow peaks and in dips. Those at the Fermi level are averaged over about 0.1 eV, so beside a steep edge they take in its tail.", "The rest of the states lies in shells that aren't named, such as most elements' outer s, or in no orbital, as between the atoms. Most metals' empty p shells aren't projected on, so their neighbours' counts and shares take in part of that weight.", "These states are calculated without spin–orbit coupling, which would split In 5p and Sb 5p."], "values": {"filled_shells": {"Pd 4d": {"electrons_per_atom": 9.2, "centre_eV": -3.38, "lower_mark_eV": -5.4, "upper_mark_eV": -1.7}, "In 5s": {"electrons_per_atom": 1.2, "centre_eV": -5.87, "lower_mark_eV": -8.0, "upper_mark_eV": -0.6}, "In 5p": {"electrons_per_atom": 2.0, "centre_eV": -3.7, "lower_mark_eV": -6.1, "upper_mark_eV": -0.8}, "Sb 5s": {"electrons_per_atom": 1.8, "centre_eV": -9.18, "lower_mark_eV": -11.0, "upper_mark_eV": -2.8}, "Sb 5p": {"electrons_per_atom": 3.1, "centre_eV": -3.19, "lower_mark_eV": -5.9, "upper_mark_eV": -0.7}, "P 3p": {"electrons_per_atom": 3.4, "centre_eV": -4.03, "lower_mark_eV": -6.1, "upper_mark_eV": -0.7}}, "states_at_the_fermi_level_per_eV_per_atom": 0.31, "mean_states_per_eV_per_atom_in_ranges_from_the_fermi_level": {"−1.5 to 0 eV": 0.54, "−0.3 to 0 eV": 0.31, "0 to 0.3 eV": 0.27, "0 to 1.5 eV": 0.38}, "shares_at_the_fermi_level_percent": {"Pd 4d": 31, "Sb 5p": 26, "P 3p": 21, "In 5p": 5, "Sb 5s": 4, "In 5s": 3, "the rest": 10}, "states_at_the_fermi_level_per_eV_per_atom_of_its_element": {"Pd 4d": 0.17, "In 5s": 0.11, "In 5p": 0.19, "Sb 5s": 0.072, "Sb 5p": 0.5, "P 3p": 0.39}}, "structure": {"cell": {"a": 3.886, "c": 29.519}, "sites": [["Pd", "2a", 0, 0, 0], ["Pd", "4e", 0, 0, 0.1955], ["Pd", "8g", 0, 0.5, 0.0728], ["In", "2b", 0, 0, 0.5], ["Sb", "4e", 0, 0, 0.2871], ["P", "4e", 0, 0, 0.1163]], "relaxed_in": "r²SCAN", "starting_structure": "a calculated one from the Alexandria database"}, "ground_state": {"method": "r²SCAN", "program": "our DFT code", "energy_above_hull_meV_per_atom": 82, "magnetic_order": "none"}, "notes_on_the_results": {"notes": ["Within 1.5 eV of the Fermi level the density of states, per eV and atom and averaged over about 0.1 eV, is highest (0.86) at −1.45 eV. Within 1.5 eV of the Fermi level it is lowest (0.26) at +0.20 eV."]}, "run_times": {"this_property": ["Our DFT code, r²SCAN single point with density of states (12 atoms, 9×9×9 k-mesh, 17×17×17 k-mesh for the density of states): 85 s on 16 vCPUs (Intel Xeon)."]}}